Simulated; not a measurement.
{"material": "amorphous SiO₂/largely crystalline HfO₂ with an oxide layer of Na", "family": "dipole layers between amorphous silica and largely crystalline hafnia", "design": {"dopant": "Na", "codopant": null, "share": 50}, "added_cations_1e14_per_cm2": {"Na": 7.26}, "method": "Learned potentials made this structure. NEP89 quenched the two films, and PET-MAD relaxed them, and then, with every mass set to 25 u, melted the middle of the stack at 5000 K, held it at 3200 K for 4.5 ps, cooled it to 1400 K in 9 ps and then to 100 K, and relaxed it. r²SCAN at 500 eV (PAW, Γ point, dipole correction) then relaxed it for up to 12 steps, towards 0.12 eV/Å. Atoms tagged 0 stayed where the potentials put them, and those tagged 2 moved as one body. The undoped stacks' and crystalline oxides' values were calculated beforehand in the DFT code, with the same PAW files. A threshold shift is the vacuum step of a blank, which is the same stack with a layer of HfO₂, less this stack's.", "check_against_measurements": "This method missed its check: for six elements, differences between mean shifts were 0.32 V off, where 0.25 was allowed and predicting no change gives 0.44. That supports a large change's direction, and not its size. The other quantities are unchecked. No measured shift was compared for Na.", "limits": "There is no silicon channel, gate metal or fixed charge, and the layer was put at the interface by hand. The potentials have no explicit long-range electrostatics. PET-MAD's energies favour large dipoles more than r²SCAN's do, so it probably exaggerates differences between layers. The slab's free faces can set its gap. The melt's height is fixed by an assumed volume for each oxide, which the added thickness mostly repeats.", "note": "This is one small glass. Its step scatters from glass to glass by 0.6 to 1.2 V, depending on the layer, so only the mean of many is a prediction. A state's shares are as the DFT code divides it among the atoms, and another division would give other shares.", "zero_of_the_shifts": "The blank only adds HfO₂ to HfO₂, which should shift nothing, yet its vacuum step lies 0.26 ± 0.05 V from that of the stack with no layer, for an unknown cause. So the zero of these shifts is unsure by about that much, and those from the blank were mostly more negative than the measured ones.", "threshold_shift_of_all_cells_V": {"mean": -1.595, "standard_error": 0.097, "cells": 127, "mean_from_the_stack_with_no_layer": -1.33}, "r2SCAN": {"vacuum_step_hafnia_less_silica_eV": 1.563, "slab_gap_eV": 2.678, "highest_filled_state_shares": {"Si": 0.0, "O": 0.91, "Hf": 0.04, "Na": 0.05}, "lowest_empty_state_shares": {"Si": 0.18, "O": 0.63, "Hf": 0.01, "Na": 0.18}, "threshold_shift_V": -3.036, "largest_force_left_eV_per_angstrom": 1.581, "dopants": {"Na": {"effective_coordination_number": 3.03, "oxygen_bond_angstrom": 2.247, "share_of_its_oxygens_on_Si": 0.47, "share_of_its_oxygens_on_Hf": 0.58}}, "Si_O_Si_bridges": 46, "oxygens_on_one_Si": 4, "O_O_bonds": 0}, "structure_from_the_learned_potentials": {"cell_angstrom": [10.5, 10.5, 28.0], "elements": "Si Si O O O O O Si O O Si O O O Si O O O Si O O Si Si O O O O Si O O O O Si O Si O Si O Si O O O O O Si O Si Si Si O O Si Si O O O O O O Si O O O O O Si O Si Si O Si O O O O Hf O Hf Hf Hf O O O O O O Hf Hf Hf O O O Hf Hf Hf O O O O O Hf O O O O Hf Hf O O Hf O Hf O O O Hf Hf O O O Hf Hf O O Hf O Hf Hf O Hf O Hf O O O O O O O O O O O O Na O Na Na Na Na Na Na Na O O O", "tags": "000111010100000011001001000110110001111011011111100000000101101100010110222122122112112112122112112122221111222212121212121111222122111111112222111111111111", "positions_angstrom": [[7.484, 8.54, 6.084], [7.099, 0.85, 6.073], [1.597, 6.34, 5.742], [5.707, 0.61, 11.827], [5.644, 4.547, 11.958], [8.418, 0.18, 11.314], [4.735, 9.194, 8.751], [1.412, 7.996, 10.99], [6.748, 2.186, 5.206], [0.146, 9.051, 11.135], [2.865, 2.581, 6.209], [6.34, 3.605, 7.317], [8.898, 7.745, 6.131], [1.711, 3.65, 5.772], [1.023, 4.974, 6.383], [5.766, 0.5, 6.972], [2.993, 5.086, 12.27], [8.281, 4.574, 11.943], [5.43, 6.338, 5.848], [4.28, 2.982, 5.569], [7.133, 2.524, 10.788], [6.027, 9.98, 8.223], [9.657, 0.68, 7.903], [10.066, 2.687, 11.367], [5.428, 6.012, 7.463], [2.886, 7.628, 7.699], [1.308, 4.886, 7.985], [4.096, 4.078, 11.679], [1.139, 6.583, 10.232], [9.919, 5.189, 6.192], [6.691, 0.273, 9.434], [9.595, 3.08, 13.904], [6.574, 5.019, 8.1], [10.076, 2.051, 8.697], [5.82, 3.424, 5.776], [1.657, 2.795, 10.01], [7.001, 0.897, 10.894], [3.976, 2.608, 12.337], [1.706, 5.803, 13.024], [6.456, 7.503, 5.418], [3.832, 1.313, 10.062], [10.052, 4.575, 9.658], [7.07, 8.876, 7.632], [1.719, 7.399, 12.469], [6.959, 4.098, 11.112], [6.69, 4.933, 9.707], [9.683, 3.81, 12.531], [4.116, 1.082, 11.69], [9.121, 9.401, 10.472], [3.097, 2.569, 7.809], [2.08, 8.963, 5.613], [1.762, 10.338, 6.443], [2.645, 7.499, 6.094], [8.332, 1.097, 7.093], [2.472, 10.2, 7.887], [7.482, 9.965, 5.272], [10.321, 6.966, 8.142], [2.591, 8.706, 10.127], [4.007, 6.961, 5.405], [0.473, 5.777, 9.043], [3.106, 0.174, 12.454], [2.395, 1.121, 5.688], [9.465, 10.004, 8.992], [3.949, 3.925, 10.042], [0.201, 0.15, 6.772], [9.241, 6.435, 7.021], [7.943, 5.784, 7.712], [0.072, 3.032, 9.863], [3.154, 8.936, 8.621], [0.261, 5.095, 12.532], [3.15, 2.639, 9.406], [5.884, 4.93, 5.12], [5.514, 4.159, 20.864], [5.517, 7.659, 20.857], [8.042, 0.666, 21.058], [0.025, 7.66, 18.712], [8.039, 7.664, 21.055], [4.258, 0.659, 22.441], [5.35, 0.596, 18.662], [9.508, 4.162, 22.453], [2.788, 7.656, 21.048], [6.632, 9.414, 19.192], [3.938, 7.493, 17.064], [0.267, 0.672, 20.859], [1.433, 2.45, 19.241], [1.438, 7.58, 17.301], [4.259, 4.157, 22.446], [7.961, 2.453, 17.66], [2.626, 9.455, 17.33], [5.548, 2.411, 22.821], [9.266, 7.376, 17.059], [0.263, 4.159, 20.87], [9.508, 7.662, 22.442], [7.974, 5.902, 17.644], [0.046, 4.162, 18.765], [3.108, 2.405, 22.875], [1.367, 9.427, 19.161], [6.694, 4.17, 17.257], [0.299, 9.414, 22.804], [4.172, 5.912, 19.036], [1.676, 9.41, 21.336], [0.266, 7.658, 20.859], [2.792, 0.662, 21.05], [3.109, 9.407, 22.862], [1.436, 0.781, 17.278], [0.02, 0.673, 18.691], [5.29, 4.164, 18.729], [6.752, 7.643, 17.192], [8.358, 5.917, 22.874], [9.511, 0.663, 22.444], [5.518, 0.669, 20.861], [1.672, 2.409, 21.349], [3.881, 4.146, 17.195], [5.547, 9.41, 22.808], [1.414, 4.123, 17.247], [6.924, 5.912, 21.346], [2.752, 2.42, 17.682], [8.039, 4.162, 21.067], [1.81, 5.866, 14.587], [3.109, 5.912, 22.872], [5.33, 7.716, 18.659], [6.926, 9.414, 21.345], [9.168, 4.18, 17.156], [1.441, 5.86, 19.215], [8.048, 9.394, 17.056], [6.683, 2.409, 19.218], [4.256, 7.657, 22.436], [1.671, 5.906, 21.349], [8.36, 9.413, 22.873], [2.745, 5.892, 17.624], [0.298, 5.914, 22.82], [6.924, 2.413, 21.351], [4.192, 2.393, 19.06], [9.414, 9.413, 18.61], [6.747, 0.696, 17.182], [9.392, 2.456, 19.095], [6.679, 5.92, 19.209], [8.712, 9.411, 15.279], [9.392, 5.884, 19.095], [2.403, 9.366, 15.416], [8.36, 2.412, 22.88], [5.547, 5.911, 22.813], [0.3, 2.409, 22.823], [2.788, 4.158, 21.064], [6.406, 7.44, 9.661], [8.244, 8.104, 10.588], [0.174, 4.406, 15.444], [9.0, 6.81, 12.208], [9.363, 0.985, 14.87], [0.282, 8.288, 15.418], [3.666, 0.468, 14.704], [3.43, 7.566, 14.826], [0.982, 0.71, 12.077], [9.232, 0.97, 17.075], [4.166, 9.412, 18.755], [3.927, 0.811, 17.052]]}, "structure_after_r2SCAN": {"cell_angstrom": [10.5, 10.5, 28.0], "elements": "Si Si O O O O O Si O O Si O O O Si O O O Si O O Si Si O O O O Si O O O O Si O Si O Si O Si O O O O O Si O Si Si Si O O Si Si O O O O O O Si O O O O O Si O Si Si O Si O O O O Hf O Hf Hf Hf O O O O O O Hf Hf Hf O O O Hf Hf Hf O O O O O Hf O O O O Hf Hf O O Hf O Hf O O O Hf Hf O O O Hf Hf O O Hf O Hf Hf O Hf O Hf O O O O O O O O O O O O Na O Na Na Na Na Na Na Na O O O", "tags": "000111010100000011001001000110110001111011011111100000000101101100010110222122122112112112122112112122221111222212121212121111222122111111112222111111111111", "positions_angstrom": [[7.484, 8.54, 6.084], [7.099, 0.85, 6.073], [1.597, 6.34, 5.742], [5.828, 0.77, 11.801], [5.57, 4.516, 11.968], [8.493, 0.346, 11.258], [4.735, 9.194, 8.751], [1.393, 7.977, 10.988], [6.748, 2.186, 5.206], [0.181, 9.067, 11.119], [2.865, 2.581, 6.209], [6.34, 3.605, 7.317], [8.898, 7.745, 6.131], [1.711, 3.65, 5.772], [1.023, 4.974, 6.383], [5.766, 0.5, 6.972], [2.916, 5.026, 12.256], [8.198, 4.802, 11.816], [5.43, 6.338, 5.848], [4.28, 2.982, 5.569], [7.146, 2.648, 10.646], [6.027, 9.98, 8.223], [9.657, 0.68, 7.903], [9.971, 2.81, 11.344], [5.428, 6.012, 7.463], [2.886, 7.628, 7.699], [1.308, 4.886, 7.985], [4.03, 4.017, 11.695], [1.167, 6.563, 10.214], [9.919, 5.189, 6.192], [6.697, 0.31, 9.402], [9.106, 3.187, 13.759], [6.574, 5.019, 8.1], [10.076, 2.051, 8.697], [5.82, 3.424, 5.776], [1.625, 2.819, 9.989], [7.073, 1.02, 10.818], [3.888, 2.536, 12.322], [1.647, 5.768, 13.017], [6.456, 7.503, 5.418], [3.793, 1.266, 10.069], [10.004, 4.582, 9.578], [7.07, 8.876, 7.632], [1.737, 7.361, 12.452], [6.9, 4.193, 11.082], [6.572, 5.025, 9.692], [9.501, 3.941, 12.451], [4.193, 1.035, 11.684], [9.156, 9.47, 10.53], [3.097, 2.569, 7.809], [2.08, 8.963, 5.613], [1.762, 10.338, 6.443], [2.645, 7.499, 6.094], [8.332, 1.097, 7.093], [2.472, 10.2, 7.887], [7.482, 9.965, 5.272], [10.321, 6.966, 8.142], [2.586, 8.672, 10.107], [4.007, 6.961, 5.405], [0.463, 5.771, 9.052], [3.447, -0.072, 12.48], [2.395, 1.121, 5.688], [9.46, 9.993, 8.984], [3.932, 3.879, 10.047], [0.201, 0.15, 6.772], [9.241, 6.435, 7.021], [7.943, 5.784, 7.712], [0.04, 3.049, 9.87], [3.154, 8.936, 8.621], [0.195, 5.098, 12.605], [3.118, 2.604, 9.424], [5.884, 4.93, 5.12], [4.971, 4.154, 20.306], [4.973, 7.654, 20.3], [7.498, 0.66, 20.5], [-0.492, 7.589, 18.156], [7.495, 7.658, 20.497], [3.714, 0.654, 21.884], [4.799, 0.611, 18.157], [8.964, 4.156, 21.896], [2.244, 7.651, 20.491], [6.136, 9.441, 18.574], [3.448, 7.609, 16.528], [-0.276, 0.667, 20.302], [0.863, 2.426, 18.686], [0.93, 7.628, 16.742], [3.716, 4.152, 21.889], [7.435, 2.458, 17.084], [2.118, 9.45, 16.882], [5.004, 2.406, 22.263], [8.811, 7.198, 16.389], [-0.28, 4.154, 20.312], [8.964, 7.657, 21.884], [7.447, 5.87, 17.117], [-0.491, 4.149, 18.243], [2.565, 2.4, 22.318], [0.815, 9.427, 18.61], [6.15, 4.164, 16.696], [-0.244, 9.408, 22.246], [3.629, 5.922, 18.391], [1.132, 9.404, 20.779], [-0.278, 7.653, 20.302], [2.248, 0.657, 20.493], [2.565, 9.402, 22.304], [0.86, 0.763, 16.719], [-0.53, 0.642, 18.139], [4.733, 4.169, 18.164], [6.241, 7.636, 16.632], [7.814, 5.912, 22.317], [8.968, 0.658, 21.887], [4.975, 0.664, 20.304], [1.128, 2.404, 20.792], [3.352, 4.105, 16.624], [5.004, 9.405, 22.251], [0.882, 4.121, 16.737], [6.38, 5.906, 20.789], [2.196, 2.426, 17.156], [7.496, 4.157, 20.509], [1.815, 5.846, 14.574], [2.566, 5.907, 22.315], [4.8, 7.708, 18.124], [6.383, 9.408, 20.788], [8.62, 4.167, 16.657], [0.895, 5.872, 18.61], [7.423, 9.426, 16.552], [6.143, 2.359, 18.619], [3.713, 7.651, 21.879], [1.128, 5.901, 20.791], [7.817, 9.407, 22.315], [2.211, 5.898, 16.958], [-0.245, 5.909, 22.263], [6.38, 2.408, 20.794], [3.632, 2.417, 18.541], [8.884, 9.332, 17.967], [6.107, 0.634, 16.502], [8.839, 2.415, 18.508], [6.117, 5.928, 18.652], [8.009, 9.277, 14.664], [8.829, 5.882, 18.583], [1.96, 9.492, 14.908], [7.816, 2.406, 22.323], [5.004, 5.905, 22.256], [-0.244, 2.404, 22.266], [2.245, 4.153, 20.506], [6.466, 7.451, 9.752], [8.183, 8.257, 10.782], [-0.38, 4.656, 15.09], [7.862, 7.75, 13.383], [8.652, 0.956, 14.248], [-0.284, 8.539, 15.1], [4.231, 0.186, 14.726], [3.161, 7.781, 14.342], [1.461, 0.17, 13.259], [8.628, 0.89, 16.501], [3.628, 9.412, 18.312], [3.375, 0.79, 16.621]]}, "run_times": ["melt and quench of 2 cells with the learned potential PET-MAD, 64 runs (156 atoms): 2,113 to 5,849 s each on 4 vCPUs (AMD EPYC, Intel Xeon).", "r²SCAN relaxation, 127 runs (156 atoms): 108 to 734 s each on 16 vCPUs (AMD EPYC, Intel Xeon).", "HSE06 single point, 4 runs (156 atoms): 373 to 751 s each on 16 vCPUs (AMD EPYC, Intel Xeon)."]}